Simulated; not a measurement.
{"formula": "La2Cu3Zn2", "space_group": "Cmcm", "property": "Bader charges", "method": {"name": "r²SCAN, with Bader's analysis of the density", "program": "our DFT code", "known_error": "In our tests on over 100 crystals, our DFT code's and VASP's mean charges of an element differed by 0.01 e in the median, and by about 0.3 e at most, in perchlorates, where our DFT code's match a calculation with all the electrons."}, "notes": ["Sites are numbered by element in the order of the structure's list, and are given only where an element's atoms differ by 0.05 e or more.", "A Bader charge is not an oxidation state: in a salt it's usually smaller, and in an alloy it also counts how the atoms share the space.", "Our own script averages the atoms' charges, and gives any maximum of the density on a bond between two like atoms of a non-metal or metalloid to those atoms.", "Electrons between the atoms, as in an electride, count as an atom's unless the density has a maximum there."], "structure": {"cell": {"a": 4.213, "b": 18.248, "c": 7.214}, "sites": [["La", "4c", 0, 0.0652, 0.25], ["La", "4c", 0, 0.8482, 0.25], ["Cu", "4c", 0, 0.2292, 0.25], ["Cu", "8f", 0, 0.4419, 0.0755], ["Zn", "8f", 0, 0.3071, 0.5637]], "relaxed_in": "r²SCAN", "starting_structure": "a calculated one from the Alexandria database"}, "values": {"mean_charges_e": {"La": 1.37, "Cu": -0.73, "Zn": -0.28}, "charges_of_unlike_sites_e": {"La1": 1.42, "La2": 1.33, "Cu1": -0.6, "Cu2": -0.8}, "mean_basin_volumes_Å3": {"La": 22.9, "Cu": 19.2, "Zn": 17.6}}, "ground_state": {"method": "r²SCAN", "program": "our DFT code", "energy_above_hull_meV_per_atom": 33, "magnetic_order": "none"}, "run_times": {"this_property": ["Our DFT code, r²SCAN single point with Bader charges (14 atoms, 360 k-points): 25 s on 16 vCPUs (AMD EPYC)."]}}